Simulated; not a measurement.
{"formula": "Ca3Co4Ge4", "space_group": "I-43m", "property": "magnetic moments under pressure", "method": {"name": "r²SCAN, from cells of slightly less and more volume with the shape and atoms relaxed, at 0 K", "program": "dft", "known_error": "In our tests of r²SCAN on three strongly magnetic metals, the net moment's fall with pressure was within 12% of the measured one in two of them, but three times too small in YFe₂, and in 29 crystals whose d ln m/d ln V was 1 or more, another meta-GGA found no magnetic order in half, and typically differed by a factor of two in the rest."}, "notes": ["The remaining notes are on the crystal's structure and ground state.", "r²SCAN puts the magnetic metals Cr, Fe and Co too low in energy beside many of their compounds, so one that has been made can seem unstable, most of all where that element is among its competing phases.", "r²SCAN can give a metal moments that are too large, or that the real one lacks, and can choose the wrong order."], "structure": {"cell": {"a": 7.273}, "sites": [["Ca", "6b", 0, 0.5, 0.5], ["Co", "8c", 0.1288, 0.1288, 0.1288], ["Ge", "8c", 0.3105, 0.3105, 0.3105]], "relaxed_in": "r²SCAN", "starting_structure": "a calculated one, made by putting other elements into a structure from the Materials Project or the Crystallography Open Database and relaxing it with the learned potential PET-OMat"}, "values": {"log_moment_slope_with_log_volume": 4.44, "hydrostatic_bulk_modulus_GPa": 82.9}, "ground_state": {"method": "r²SCAN", "program": "dft", "energy_above_hull_meV_per_atom": 19, "magnetic_order": "antiferromagnetic"}, "notes_on_the_results": {"notes": ["With 2% less and more volume (steps of 0.02 in ln V), and the shape and atoms relaxed, in the same magnetic order, the pressure changes by +1.74 and −1.57 GPa, which is a bulk modulus of 82.9 GPa.", "The integral of the spin density's size, which is 0.48 μB per atom, changes by −9.21% when squeezed and by +8.55% when stretched, so d ln m/d ln V is 4.44."]}, "run_times": {"this_property": ["r²SCAN relaxation in a fixed cell, 3 runs (22 atoms, 256 k-points, spin-polarised): from 42 s to 70 s (both of those: 3 steps) on 16 vCPUs (AMD EPYC), summing to 2.7 min."]}}